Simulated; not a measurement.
{"formula": "La3MgAl2O9", "space_group": "P-3m1", "property": "band gap", "method": {"name": "HSE06, without phonons or spin–orbit coupling", "program": "dft", "known_error": "In our tests HSE06 and r²SCAN disagreed on which magnets are half-metals, as on Co₂MnSi and Co₂FeSi, and we have no test of one spin's gap against measurement."}, "notes": ["HSE06 exaggerates a metal's splitting of the spins, and can make a half-metal of one that really has no such gap, or no moments.", "The calculation keeps the crystal's symmetry, so it could miss a gap that needs orbitals or charges to order, or atoms to pair.", "The remaining notes are on the crystal's structure and ground state.", "r²SCAN can give a metal moments that are too large, or that the real one lacks, and can choose the wrong order."], "caution": "The crystal's structure or ground state is in some doubt; see the notes after the results.", "values": {"band_gap_eV": 0.0, "gap_of_one_spin_eV": 4.95, "sizes_of_the_largest_moments_within_atomic_spheres_μB": {"O": 0.14}}, "structure": {"cell": {"a": 5.402, "c": 6.667}, "sites": [["La", "1a", 0, 0, 0], ["La", "2d", "1/3", "2/3", 0.3381], ["Mg", "1b", 0, 0, 0.5], ["Al", "2d", "1/3", "2/3", 0.8389], ["O", "3e", 0.5, 0, 0], ["O", "6i", 0.1722, 0.8278, 0.6748]], "relaxed_in": "r²SCAN", "starting_structure": "a calculated one from the Alexandria database"}, "ground_state": {"method": "r²SCAN", "program": "dft", "energy_above_hull_meV_per_atom": 77, "band_gap_eV": 0.0, "magnetic_order": "ferromagnetic", "kind_of_order_is_decided_in_this_method": false}, "notes_on_the_results": {"notes": ["It is a half-metal in HSE06: the majority spin has a gap of 4.95 eV, with the Fermi level about 0.3 eV above the gap's lower edge.", "In r²SCAN it is a half-metal too.", "The remaining notes are on the crystal's structure and ground state.", "The magnetic order is undecided, since a rougher run with opposed spins, which are slight within the atomic spheres, ended near or below parallel spins and wasn't followed up.", "The ground state's Fermi level lies about 0.2 eV below a gap of about 3.7 eV, with 1 hole between them for every 15 atoms. The crystal's carriers and moments are those of holes in its anions' p bands. A functional without exact exchange spreads such holes too far, and so can a hybrid on the same symmetric structure. A real crystal would probably trap them, on single anions or in bonds between two, and not be a magnetic metal."]}, "run_times": {"this_property": ["HSE06 single point with band energies (15 atoms, 100 k-points, bands at 6 k-points, spin-polarised): 68 s on 16 vCPUs (AMD EPYC)."]}}